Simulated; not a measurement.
{"formula": "LaRh2In4", "space_group": "Pnma", "property": "relaxed structure and formation energy", "method": {"name": "r²SCAN", "program": "dft", "known_error": "On alloys and other crystals with few anions or none in our tests, it missed measured formation enthalpies by 0.05 eV per atom and volumes by 1.5% on average. Its competing phases and elements may have used any of our builds. Put on one zero, their energies agreed within 0.13 meV per atom in nine of ten, but about one magnetic run in fifty ended in another state."}, "notes": ["A learned potential took the relaxation's first steps, and DFT finished it. No distortion of lower symmetry was looked for, except any that an order of spins or orbitals brings, so the crystal may be unstable against one.", "The hull is built from a list of measured and predicted phases of these elements, in the same method. Most of those were relaxed by a learned potential and then loosely by DFT, which in a few left the potential's cell as it was.", "In our tests the cohesive energies of 22 transition metals missed by 0.4 eV per atom on average, and a compound carries its elements' errors in proportion.", "The states at the Fermi level are averaged over about 0.1 eV.", "A label such as Rh1 counts that element's sites, in the structure's order.", "The formation energy is relative to double hcp La, fcc Rh and tetragonal In.", "Our list of phases has no other structure of this formula, so none was compared."], "values": {"formation_energy_eV_per_atom": -0.598, "energy_above_hull_meV_per_atom": 43, "cohesive_energy_eV_per_atom": 4.08, "band_gap_eV": 0.0, "states_at_fermi_level_per_eV_per_atom": 0.61, "unenhanced_sommerfeld_coefficient_mJ_per_K2_per_mol_of_atoms": 1.43, "density_g_per_cm3": 8.81, "volume_Å3_per_atom": 21.64, "magnetic_order": "none", "dimensions_of_bonding": 3, "is_polar": false, "nearest_neighbours_Å": {"Rh–In": 2.71, "La–In": 3.26}, "neighbours": {"La": "10 In at 3.26 to 3.59 Å and 4 Rh (2 at 3.32 and 2 at 3.50 Å)", "Rh1": "7 In at 2.71 to 2.78 Å and 2 La at 3.50 Å", "Rh2": "7 In at 2.73 to 2.98 Å and 2 La at 3.32 Å", "In1": "4 Rh (1 at 2.72, 1 at 2.73 and 2 at 2.98 Å), 7 In at 3.16 to 3.46 Å and 1 La at 3.59 Å", "In2": "3 Rh (1 at 2.71 and 2 at 2.73 Å), 4 In (1 at 2.92, 1 at 3.05 and 2 at 3.26 Å) and 3 La (2 at 3.26 and 1 at 3.42 Å)", "In3": "4 Rh (2 at 2.77 and 2 at 2.78 Å), 5 In (1 at 2.92, 2 at 3.26 and 2 at 3.34 Å) and 3 La (2 at 3.27 and 1 at 3.53 Å)", "In4": "3 Rh (2 at 2.74 and 1 at 2.86 Å), 6 In at 3.05 to 3.45 Å and 3 La (2 at 3.28 and 1 at 3.31 Å)"}, "lowest_mixture_of_other_formulas": [{"formula": "LaRhIn4", "space_group": "Cmcm", "share_of_atoms": 0.343, "formation_energy_eV_per_atom": -0.627, "structure_is_from": "Alexandria"}, {"formula": "LaRhIn2", "space_group": "Cmcm", "share_of_atoms": 0.343, "formation_energy_eV_per_atom": -0.772, "structure_is_from": "the Materials Project"}, {"formula": "Rh5In6", "space_group": "P-3m1", "share_of_atoms": 0.314, "formation_energy_eV_per_atom": -0.512, "structure_is_from": "our own calculations"}], "energy_above_that_mixture_meV_per_atom": 43}, "structure": {"cell": {"a": 18.462, "b": 4.572, "c": 7.179}, "sites": [["La", "4c", 0.1395, 0.25, 0.0322], ["Rh", "4c", 0.2172, 0.25, 0.5406], ["Rh", "4c", 0.4606, 0.25, 0.7462], ["In", "4c", 0.0704, 0.25, 0.5], ["In", "4c", 0.3063, 0.25, 0.2404], ["In", "4c", 0.3144, 0.25, 0.8347], ["In", "4c", 0.4661, 0.25, 0.3481]], "relaxed_in": "r²SCAN", "before_relaxation": {"source": "a calculated one from the Alexandria database", "space_group": "Pnma", "cell": {"a": 18.557, "b": 4.595, "c": 7.245}, "sites": [["La", "4c", 0.1395, 0.25, 0.0319], ["Rh", "4c", 0.2173, 0.25, 0.5383], ["Rh", "4c", 0.4597, 0.25, 0.7452], ["In", "4c", 0.0704, 0.25, 0.5011], ["In", "4c", 0.3072, 0.25, 0.2393], ["In", "4c", 0.3136, 0.25, 0.8323], ["In", "4c", 0.4658, 0.25, 0.348]]}}, "notes_on_the_results": {"notes": ["No lower state came from starting with parallel or opposed spins."]}, "run_times": {"relaxation_and_ground_state": ["The learned potential PET-MAD, first guess at the structure, which DFT may not use (28 atoms): 11 s on 4 vCPUs (Intel Xeon).", "r²SCAN single point (28 atoms, 16 k-points, spin-polarised): 56 s on 4 vCPUs (Intel Xeon).", "r²SCAN single point, 12 runs: from 14 s (28 atoms, 64 k-points, light settings) to 82 s (28 atoms, 56 k-points, spin-polarised, light settings) on 16 vCPUs, summing to 7.5 min.", "r²SCAN relaxation (28 atoms, 60 k-points, 4 steps): 39 s on 16 vCPUs (Intel Xeon).", "r²SCAN single point with band energies (28 atoms, 84 k-points, bands at 108 k-points): 55 s on 16 vCPUs (Intel Xeon).", "Together these used 2.5 vCPU-hours."]}}